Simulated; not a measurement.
{"formula": "RbCd4As2P", "space_group": "R-3m", "property": "band gap", "method": {"name": "HSE06, without phonons or spin–orbit coupling", "program": "dft", "known_error": "In our tests HSE06 closed several narrow gaps, of up to 0.3 eV, and an optical one of 0.75 eV. A zero can also be false where the real crystal has a lower symmetry."}, "caution": "The crystal's structure or ground state is in some doubt; see the notes after the results.", "structure": {"cell": {"a": 4.45, "c": 36.466}, "sites": [["Rb", "3a", 0, 0, 0], ["Cd", "6c", 0, 0, 0.1961], ["Cd", "6c", 0, 0, 0.4149], ["As", "6c", 0, 0, 0.2687], ["P", "3b", 0, 0, 0.5]], "relaxed_in": "r²SCAN+rVV10", "starting_structure": "a calculated one from the Open Quantum Materials Database"}, "values": {"band_gap_eV": 0.0}, "ground_state": {"method": "r²SCAN+rVV10", "program": "dft", "energy_above_hull_meV_per_atom": 11, "band_gap_eV": 0.0, "magnetic_order": "none"}, "notes_on_the_results": {"notes": ["The bands touch, cross or nearly do, so any gap is under 0.05 eV.", "The band edges aren't followed once the gap has closed, so how far the bands overlap or have crossed is unknown.", "The remaining notes are on the crystal's structure and ground state.", "The ground state's bands, in r²SCAN+rVV10, touch or overlap only slightly, and that functional can close a real gap."]}, "run_times": {"this_property": ["HSE06 single point with band energies (8 atoms, 100 k-points, bands at 3 k-points): 29 s on 16 vCPUs (AMD EPYC)."]}}